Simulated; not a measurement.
{"formula": "Y2FeCoGe2C", "space_group": "Cm", "property": "Bader charges", "method": {"name": "r²SCAN, with Bader's analysis of the density", "program": "our DFT code", "known_error": "In our tests on over 100 crystals, our DFT code's and VASP's mean charges of an element differed by 0.01 e in the median, and by about 0.3 e at most, in perchlorates, where our DFT code's match a calculation with all the electrons."}, "notes": ["Sites are numbered by element in the order of the structure's list, and are given only where an element's atoms differ by 0.05 e or more.", "A Bader charge is not an oxidation state: in a salt it's usually smaller, and in an alloy it also counts how the atoms share the space.", "Our own script averages the atoms' charges, and gives any maximum of the density on a bond between two like atoms of a non-metal or metalloid to those atoms.", "Electrons between the atoms, as in an electride, count as an atom's unless the density has a maximum there.", "The remaining notes are on the crystal's structure and ground state.", "r²SCAN puts the magnetic metals Cr, Fe and Co too low in energy beside many of their compounds, so one that has been made can seem unstable, most of all where that element is among its competing phases.", "r²SCAN can give a metal moments that are too large, or that the real one lacks, and can choose the wrong order."], "caution": "The crystal's structure or ground state is in some doubt; see the notes after the results.", "structure": {"cell": {"a": 10.774, "b": 3.948, "c": 6.852, "beta": 128.64}, "sites": [["Y", "2a", 0, 0, 0], ["Y", "2a", 0.1152, 0, 0.5817], ["Fe", "2a", 0.363, 0, 0.2042], ["Co", "2a", 0.7505, 0, 0.38], ["Ge", "2a", 0.3945, 0, 0.584], ["Ge", "2a", 0.7185, 0, 0.9972], ["C", "2a", 0.5565, 0, 0.2911]], "relaxed_in": "r²SCAN", "starting_structure": "a calculated one from the Open Quantum Materials Database"}, "values": {"mean_charges_e": {"Y": 1.73, "Fe": 0.09, "Co": -0.15, "Ge": -0.96, "C": -1.47}, "charges_of_unlike_sites_e": {"Ge1": -0.92, "Ge2": -0.99}, "mean_basin_volumes_Å3": {"Y": 15.0, "Fe": 13.2, "Co": 13.7, "Ge": 21.7, "C": 13.5}}, "ground_state": {"method": "r²SCAN", "program": "our DFT code", "energy_above_hull_meV_per_atom": 16, "magnetic_order": "antiferromagnetic"}, "notes_on_the_results": {"notes": ["The remaining notes are on the crystal's structure and ground state.", "In its magnetic order, a distortion strains the crystal by up to 0.2% and shifts atoms by up to 0.02 Å, which is averaged out in the structure that is given."]}, "run_times": {"this_property": ["Our DFT code, r²SCAN single point with Bader charges (14 atoms, 480 k-points, spin-polarised): 7.1 min on 16 vCPUs (AMD EPYC)."]}}